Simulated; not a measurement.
{"formula": "BaMg2Zn2", "space_group": "I4/mmm", "property": "orbital make-up of the electronic states", "method": {"name": "r²SCAN, with Löwdin's projections of the states", "program": "our DFT code", "known_error": "In our tests on 61 crystals, our DFT code and VASP agreed within 0.05 eV on a centre and 1 point on a share nine times in ten, but another choice of orbitals often changes a share by 10 to 60% of itself, and typically moves a centre by 0.1 eV, or by 0.3 for an early metal's d and 0.7 for a metal's p."}, "notes": ["Our DFT code projects the states on free atoms' orbitals, made orthogonal by Löwdin's method, and our own script averages over energy, so counts and shares are approximate.", "A shell's centre is the mean energy of the middle 80% of its filled states, over all its element's atoms, and its marks are the means around their 10% and 90% points. Its count includes its share of the bonds, so a formally empty shell has one too.", "In our tests against measurement (in arXiv:1505.05245 and arXiv:2007.11150), r²SCAN put the d states of Zn and Cd 1.6 to 3.2 eV too high.", "Energies are from the Fermi level, and states are counted down to −17 eV. A shell may have gaps between its marks, so its centre is a mean and needn't be a level. Weight in a distant band can pull a mark far out, and the centre too.", "Densities of states are of both spins, and are converged to about 5%, except beside narrow peaks and in dips. Those at the Fermi level are averaged over about 0.1 eV, so beside a steep edge they take in its tail.", "The empty d shell of Ba is projected on for the shares, and not for the counts.", "The d shell of Ba is wide enough to take in part of the neighbours' states, so its weight at the Fermi level can be too high.", "These states are calculated without spin–orbit coupling, which would split Ba 5p."], "caution": "Some of these results are doubtful; see the notes after them.", "values": {"filled_shells": {"Ba 5p": {"electrons_per_atom": 6.0, "centre_eV": -13.73, "lower_mark_eV": -13.9, "upper_mark_eV": -13.6}, "Zn 3d": {"electrons_per_atom": 10.0, "centre_eV": -7.31, "lower_mark_eV": -7.5, "upper_mark_eV": -7.1}}, "states_at_the_fermi_level_per_eV_per_atom": 0.69, "mean_states_per_eV_per_atom_in_ranges_from_the_fermi_level": {"−1.5 to 0 eV": 0.48, "−0.3 to 0 eV": 0.72, "0 to 0.3 eV": 0.71, "0 to 1.5 eV": 0.49}, "shares_at_the_fermi_level_percent": {"Ba 5d": 36, "the rest": 64}, "states_at_the_fermi_level_per_eV_per_atom_of_its_element": {"Ba 5d": 1.23, "Zn 3d": 0.005}}, "structure": {"cell": {"a": 4.547, "c": 12.581}, "sites": [["Ba", "2a", 0, 0, 0], ["Mg", "4d", 0, 0.5, 0.25], ["Zn", "4e", 0, 0, 0.3915]], "relaxed_in": "r²SCAN", "starting_structure": "a calculated one from the Open Quantum Materials Database"}, "ground_state": {"method": "r²SCAN", "program": "our DFT code", "energy_above_hull_meV_per_atom": 23, "magnetic_order": "none"}, "notes_on_the_results": {"notes": ["Within 1.5 eV of the Fermi level the density of states, per eV and atom and averaged over about 0.1 eV, is highest (0.74) at −0.15 eV. It stays above half of that from −0.72 to +0.83 eV. Within 1.5 eV of the Fermi level it is lowest (0.28) at +1.10 eV.", "The rest of the states lies in shells that aren't named, such as most elements' outer s, or in no orbital, as between the atoms. At the Fermi level it is so large that the named shells are a poor description. Most metals' empty p shells aren't projected on, so their neighbours' counts and shares take in part of that weight."]}, "run_times": {"this_property": ["Our DFT code, r²SCAN single point with density of states, 2 runs (5 atoms, 8×8×8 k-mesh, 15×15×15 k-mesh for the density of states): 28 to 30 s each on 4 vCPUs (AMD EPYC).", "Of these, the runs added for the analysis of the shells (methods run: r²SCAN) used 2.0 vCPU-minutes.", "Of these, the runs added for the analysis of the Fermi level (methods run: r²SCAN) used 1.9 vCPU-minutes.", "A calculation may also rest on runs that weren't added for it."]}}